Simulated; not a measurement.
{"material": "amorphous SiO₂/largely crystalline HfO₂ with an oxide layer of 75% Zr and 25% B", "family": "dipole layers between amorphous silica and largely crystalline hafnia", "design": {"dopant": "B", "codopant": "Zr", "share": 75}, "added_cations_1e14_per_cm2": {"B": 1.81, "Zr": 5.44}, "method": "Learned potentials made this structure. NEP89 quenched the two films, and PET-MAD relaxed them, and then, with every mass set to 25 u, melted the middle of the stack at 5000 K, held it at 3200 K for 4.5 ps, cooled it to 1400 K in 9 ps and then to 100 K, and relaxed it. r²SCAN at 500 eV (PAW, Γ point, dipole correction) then relaxed it for up to 12 steps, towards 0.12 eV/Å. Atoms tagged 0 stayed where the potentials put them, and those tagged 2 moved as one body. The undoped stacks' and crystalline oxides' values were calculated beforehand in the DFT code, with the same PAW files. A threshold shift is the vacuum step of a blank, which is the same stack with a layer of HfO₂, less this stack's.", "check_against_measurements": "This method missed its check: for six elements, differences between mean shifts were 0.32 V off, where 0.25 was allowed and predicting no change gives 0.44. That supports a large change's direction, and not its size. The other quantities are unchecked. No measured shift was compared for B. No measured shift was compared for Zr.", "limits": "There is no silicon channel, gate metal or fixed charge, and the layer was put at the interface by hand. The potentials have no explicit long-range electrostatics. PET-MAD's energies favour large dipoles more than r²SCAN's do, so it probably exaggerates differences between layers. The slab's free faces can set its gap. The melt's height is fixed by an assumed volume for each oxide, which the added thickness mostly repeats.", "note": "This is one small glass. Its step scatters from glass to glass by 0.6 to 1.2 V, depending on the layer, so only the mean of many is a prediction. A state's shares are as the DFT code divides it among the atoms, and another division would give other shares.", "zero_of_the_shifts": "The blank only adds HfO₂ to HfO₂, which should shift nothing, yet its vacuum step lies 0.26 ± 0.05 V from that of the stack with no layer, for an unknown cause. So the zero of these shifts is unsure by about that much, and those from the blank were mostly more negative than the measured ones. This layer's mean shift is negative from the blank and positive from the stack with no layer, so the calculation doesn't show which way it moves a threshold.", "threshold_shift_of_all_cells_V": {"mean": -0.106, "standard_error": 0.074, "cells": 128, "mean_from_the_stack_with_no_layer": 0.158}, "r2SCAN": {"vacuum_step_hafnia_less_silica_eV": -2.451, "slab_gap_eV": 3.958, "highest_filled_state_shares": {"Si": 0.0, "O": 0.96, "Hf": 0.02, "B": 0.01, "Zr": 0.01}, "lowest_empty_state_shares": {"Si": 0.0, "O": 0.4, "Hf": 0.6, "B": 0.0, "Zr": 0.0}, "threshold_shift_V": 0.978, "largest_force_left_eV_per_angstrom": 0.091, "dopants": {"B": {"effective_coordination_number": 2.94, "oxygen_bond_angstrom": 1.378, "share_of_its_oxygens_on_Si": 0.17, "share_of_its_oxygens_on_Hf": 0.67}, "Zr": {"effective_coordination_number": 4.81, "oxygen_bond_angstrom": 2.051, "share_of_its_oxygens_on_Si": 0.35, "share_of_its_oxygens_on_Hf": 0.58}}, "Si_O_Si_bridges": 43, "oxygens_on_one_Si": 10, "O_O_bonds": 0}, "structure_from_the_learned_potentials": {"cell_angstrom": [10.5, 10.5, 29.0], "elements": "Si Si O O O O O Si O O Si O O O Si O O O Si O O Si Si O O O O Si O O O O Si O Si O Si O Si O O O O O Si O Si Si Si O O Si Si O O O O O O Si O O O O O Si O Si Si O Si O O O O Hf O Hf Hf Hf O O O O O O Hf Hf Hf O O O Hf Hf Hf O O O O O Hf O O O O Hf Hf O O Hf O Hf O O O Hf Hf O O O Hf Hf O O Hf O Hf Hf O Hf O Hf O O O O O O O O O O O O O O O O B O Zr B O O Zr O Zr O O O O O O Zr O Zr Zr", "tags": "00011101010000001100100100011011000111101101111110000000010110110001011022212212211211211212211211212222111122221212121212111122212211111111222211111111111111111111111", "positions_angstrom": [[7.484, 8.54, 6.173], [7.099, 0.85, 6.162], [1.597, 6.34, 5.831], [5.35, 1.176, 11.91], [5.618, 4.641, 12.058], [7.883, 0.376, 11.597], [4.735, 9.194, 8.84], [2.437, 7.235, 11.057], [6.748, 2.186, 5.295], [10.07, 9.769, 12.076], [2.865, 2.581, 6.298], [6.34, 3.605, 7.406], [8.898, 7.745, 6.22], [1.711, 3.65, 5.861], [1.023, 4.974, 6.472], [5.766, 0.5, 7.061], [0.489, 8.23, 15.824], [8.22, 4.697, 12.161], [5.43, 6.338, 5.936], [4.28, 2.982, 5.658], [7.097, 2.719, 10.787], [6.027, 9.98, 8.312], [9.657, 0.68, 7.992], [1.534, 9.778, 14.088], [5.428, 6.012, 7.552], [2.886, 7.628, 7.788], [1.308, 4.886, 8.074], [4.086, 4.784, 11.526], [1.193, 6.366, 10.465], [9.919, 5.189, 6.28], [6.466, 0.44, 9.523], [0.476, 5.822, 15.935], [6.574, 5.019, 8.188], [10.076, 2.051, 8.786], [5.82, 3.424, 5.865], [1.602, 3.009, 10.128], [6.647, 1.179, 10.951], [3.147, 4.481, 12.801], [2.822, 9.03, 13.383], [6.456, 7.503, 5.507], [3.468, 1.184, 10.147], [10.027, 4.483, 9.89], [7.07, 8.876, 7.721], [3.755, 6.294, 10.993], [6.959, 4.272, 11.22], [6.684, 4.999, 9.783], [7.701, 7.144, 15.59], [3.754, 0.903, 11.74], [9.413, 0.313, 11.033], [3.097, 2.569, 7.897], [2.08, 8.963, 5.701], [1.762, 10.338, 6.532], [2.645, 7.499, 6.183], [8.332, 1.097, 7.181], [2.472, 10.2, 7.976], [7.482, 9.965, 5.361], [10.321, 6.966, 8.231], [2.548, 8.565, 10.14], [4.007, 6.961, 5.494], [0.447, 5.706, 9.204], [3.549, 9.894, 12.24], [2.395, 1.121, 5.777], [9.47, 10.315, 9.419], [3.986, 3.781, 10.216], [0.201, 0.15, 6.861], [9.241, 6.435, 7.11], [7.943, 5.784, 7.801], [0.01, 2.896, 10.046], [3.154, 8.936, 8.709], [2.219, 7.738, 12.586], [3.046, 2.64, 9.53], [5.884, 4.93, 5.209], [5.582, 4.196, 21.775], [5.585, 7.697, 21.768], [8.11, 0.703, 21.969], [0.526, 7.7, 19.611], [8.107, 7.701, 21.966], [4.326, 0.696, 23.352], [2.755, 0.304, 18.874], [9.576, 4.199, 23.364], [2.856, 7.693, 21.959], [9.381, 6.412, 19.572], [1.414, 5.883, 20.106], [0.335, 0.709, 21.771], [8.207, 7.391, 17.103], [6.657, 6.318, 20.102], [4.327, 4.194, 23.358], [6.041, 0.676, 19.461], [7.912, 7.772, 19.03], [5.616, 2.448, 23.732], [2.699, 4.133, 16.198], [0.332, 4.196, 21.781], [9.576, 7.7, 23.353], [5.568, 4.476, 19.662], [10.243, 4.47, 19.507], [3.176, 2.442, 23.787], [9.994, 1.874, 11.224], [6.392, 2.507, 20.159], [0.368, 9.451, 23.715], [4.264, 9.787, 19.771], [1.744, 9.447, 22.248], [0.334, 7.695, 21.77], [2.86, 0.699, 21.962], [3.177, 9.444, 23.773], [2.722, 1.792, 12.59], [10.309, 0.789, 19.713], [0.436, 3.72, 16.336], [1.625, 9.4, 20.089], [8.426, 5.954, 23.786], [9.579, 0.7, 23.355], [5.587, 0.706, 21.773], [1.74, 2.446, 22.261], [2.984, 9.863, 17.001], [5.615, 9.447, 23.72], [1.694, 1.705, 19.925], [6.992, 5.949, 22.257], [1.066, 10.451, 16.02], [8.107, 4.2, 21.978], [9.06, 2.602, 16.032], [3.177, 5.949, 23.783], [2.764, 5.391, 17.973], [6.994, 9.451, 22.256], [4.527, 1.311, 18.22], [3.999, 2.146, 14.976], [4.964, 7.895, 19.832], [6.544, 2.348, 16.344], [4.325, 7.694, 23.347], [1.74, 5.944, 22.26], [8.429, 9.45, 23.784], [7.885, 0.766, 16.347], [0.366, 5.951, 23.732], [6.992, 2.45, 22.263], [6.279, 10.085, 15.993], [7.747, 0.602, 18.301], [5.843, 8.167, 18.107], [0.727, 0.323, 17.995], [9.587, 2.577, 19.778], [1.317, 1.895, 15.71], [1.329, 7.099, 17.765], [9.425, 4.462, 17.637], [8.428, 2.449, 23.791], [5.616, 5.948, 23.724], [0.368, 2.446, 23.734], [2.856, 4.195, 21.975], [8.194, 8.186, 14.506], [6.031, 7.063, 15.602], [9.481, 9.057, 19.43], [10.189, 6.932, 13.167], [0.723, 7.05, 16.447], [6.912, 4.415, 18.33], [4.556, 2.877, 16.635], [5.162, 6.052, 16.103], [4.078, 3.899, 18.466], [4.058, 6.166, 19.472], [7.696, 4.051, 16.595], [3.875, 8.679, 14.547], [9.536, 5.216, 13.576], [8.164, 5.583, 15.148], [9.579, 10.402, 15.452], [0.45, 3.903, 14.172], [6.821, 9.284, 20.17], [1.25, 4.037, 18.262], [4.032, 6.569, 16.668], [4.768, 8.873, 16.292], [5.546, 4.753, 16.056], [2.487, 3.074, 14.051], [10.012, 8.806, 13.834]]}, "structure_after_r2SCAN": {"cell_angstrom": [10.5, 10.5, 29.0], "elements": "Si Si O O O O O Si O O Si O O O Si O O O Si O O Si Si O O O O Si O O O O Si O Si O Si O Si O O O O O Si O Si Si Si O O Si Si O O O O O O Si O O O O O Si O Si Si O Si O O O O Hf O Hf Hf Hf O O O O O O Hf Hf Hf O O O Hf Hf Hf O O O O O Hf O O O O Hf Hf O O Hf O Hf O O O Hf Hf O O O Hf Hf O O Hf O Hf Hf O Hf O Hf O O O O O O O O O O O O O O O O B O Zr B O O Zr O Zr O O O O O O Zr O Zr Zr", "tags": "00011101010000001100100100011011000111101101111110000000010110110001011022212212211211211212211211212222111122221212121212111122212211111111222211111111111111111111111", "positions_angstrom": [[7.484, 8.54, 6.173], [7.099, 0.85, 6.162], [1.597, 6.34, 5.831], [5.373, 1.14, 11.903], [5.621, 4.583, 12.052], [7.912, 0.373, 11.619], [4.735, 9.194, 8.84], [2.475, 7.183, 10.991], [6.748, 2.186, 5.295], [10.142, 9.761, 11.937], [2.865, 2.581, 6.298], [6.34, 3.605, 7.406], [8.898, 7.745, 6.22], [1.711, 3.65, 5.861], [1.023, 4.974, 6.472], [5.766, 0.5, 7.061], [0.402, 8.161, 15.573], [8.229, 4.669, 12.07], [5.43, 6.338, 5.936], [4.28, 2.982, 5.658], [7.097, 2.69, 10.748], [6.027, 9.98, 8.312], [9.657, 0.68, 7.992], [1.534, 9.75, 13.924], [5.428, 6.012, 7.552], [2.886, 7.628, 7.788], [1.308, 4.886, 8.074], [4.112, 4.77, 11.465], [1.24, 6.302, 10.435], [9.919, 5.189, 6.28], [6.5, 0.408, 9.529], [0.336, 5.75, 15.599], [6.574, 5.019, 8.188], [10.076, 2.051, 8.786], [5.82, 3.424, 5.865], [1.62, 2.978, 10.125], [6.672, 1.152, 10.946], [3.122, 4.469, 12.697], [2.814, 8.994, 13.236], [6.456, 7.503, 5.507], [3.544, 1.169, 10.066], [10.04, 4.475, 9.89], [7.07, 8.876, 7.721], [3.822, 6.285, 10.924], [6.945, 4.237, 11.181], [6.661, 4.993, 9.777], [7.624, 7.104, 15.325], [3.789, 0.863, 11.652], [9.422, 0.336, 10.988], [3.097, 2.569, 7.897], [2.08, 8.963, 5.701], [1.762, 10.338, 6.532], [2.645, 7.499, 6.183], [8.332, 1.097, 7.181], [2.472, 10.2, 7.976], [7.482, 9.965, 5.361], [10.321, 6.966, 8.231], [2.527, 8.54, 10.119], [4.007, 6.961, 5.494], [0.441, 5.698, 9.187], [3.564, 9.844, 12.104], [2.395, 1.121, 5.777], [9.448, 10.314, 9.397], [4.016, 3.769, 10.165], [0.201, 0.15, 6.861], [9.241, 6.435, 7.11], [7.943, 5.784, 7.801], [0.027, 2.895, 10.036], [3.154, 8.936, 8.709], [2.232, 7.659, 12.521], [3.062, 2.627, 9.511], [5.884, 4.93, 5.209], [5.461, 4.143, 21.5], [5.463, 7.644, 21.493], [7.989, 0.65, 21.694], [0.427, 7.642, 19.331], [7.986, 7.648, 21.691], [4.205, 0.643, 23.077], [2.669, 0.253, 18.639], [9.454, 4.146, 23.089], [2.735, 7.64, 21.684], [9.281, 6.36, 19.301], [1.298, 5.834, 19.856], [0.214, 0.656, 21.496], [8.139, 7.344, 16.838], [6.548, 6.27, 19.833], [4.206, 4.141, 23.083], [5.957, 0.616, 19.189], [7.824, 7.725, 18.755], [5.494, 2.395, 23.457], [2.666, 4.103, 15.933], [0.21, 4.143, 21.506], [9.455, 7.646, 23.078], [5.471, 4.423, 19.393], [10.158, 4.425, 19.227], [3.055, 2.389, 23.512], [9.989, 1.889, 11.216], [6.287, 2.449, 19.884], [0.246, 9.398, 23.44], [4.173, 9.714, 19.508], [1.623, 9.394, 21.973], [0.212, 7.642, 21.495], [2.739, 0.646, 21.687], [3.056, 9.391, 23.498], [2.716, 1.742, 12.447], [10.198, 0.754, 19.445], [0.324, 3.637, 16.095], [1.531, 9.332, 19.823], [8.305, 5.901, 23.511], [9.458, 0.647, 23.081], [5.465, 0.653, 21.498], [1.619, 2.393, 21.986], [2.893, 9.795, 16.792], [5.494, 9.394, 23.445], [1.588, 1.667, 19.685], [6.871, 5.896, 21.982], [1.0, 10.418, 15.801], [7.986, 4.147, 21.703], [8.98, 2.571, 15.759], [3.056, 5.896, 23.509], [2.698, 5.324, 17.666], [6.873, 9.398, 21.981], [4.45, 1.248, 17.969], [3.876, 1.978, 14.84], [4.874, 7.823, 19.562], [6.479, 2.31, 16.07], [4.203, 7.641, 23.072], [1.618, 5.891, 21.985], [8.307, 9.397, 23.509], [7.819, 0.734, 16.081], [0.245, 5.898, 23.457], [6.87, 2.397, 21.988], [6.233, 10.038, 15.776], [7.678, 0.57, 18.043], [5.784, 8.104, 17.853], [0.652, 0.285, 17.763], [9.489, 2.543, 19.506], [1.24, 1.856, 15.524], [1.205, 6.968, 17.476], [9.324, 4.41, 17.38], [8.307, 2.396, 23.516], [5.494, 5.895, 23.449], [0.246, 2.393, 23.46], [2.735, 4.142, 21.7], [8.122, 8.151, 14.249], [5.963, 7.028, 15.357], [9.393, 9.0, 19.142], [10.166, 6.933, 12.907], [0.609, 6.961, 16.162], [6.793, 4.359, 18.05], [4.506, 2.826, 16.397], [5.09, 6.011, 15.828], [3.983, 3.827, 18.221], [3.953, 6.118, 19.184], [7.606, 4.022, 16.32], [3.879, 8.629, 14.373], [9.577, 5.218, 13.41], [8.097, 5.554, 14.896], [9.524, 10.36, 15.246], [0.424, 3.811, 13.948], [6.728, 9.228, 19.903], [1.163, 3.99, 17.985], [3.964, 6.515, 16.409], [4.715, 8.853, 16.105], [5.475, 4.711, 15.765], [2.429, 3.029, 13.88], [9.962, 8.759, 13.638]]}, "run_times": ["melt and quench of 2 cells with the learned potential PET-MAD, 64 runs (167 atoms): 2,121 to 6,222 s each on 4 vCPUs (AMD EPYC, Intel Xeon).", "r²SCAN relaxation, 128 runs (167 atoms): 126 to 1,137 s each on 16 vCPUs (AMD EPYC, Intel Xeon).", "HSE06 single point, 4 runs (167 atoms): 639 to 1,405 s each on 16 vCPUs (AMD EPYC, Intel Xeon)."]}